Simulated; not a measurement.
{"formula": "Ni5Zn3", "space_group": "Cmmm", "property": "relaxed structure and formation energy", "method": {"name": "r²SCAN", "program": "dft", "known_error": "On magnetic metals in our tests, it missed measured formation enthalpies by 0.08 eV per atom and volumes by 2% on average. Its competing phases and elements may have used one too. Put on one zero, their energies agreed within 0.13 meV per atom in nine of ten, but about one magnetic run in fifty ended in another state."}, "notes": ["A learned potential took the relaxation's first steps, and DFT finished it. No distortion of lower symmetry was looked for, except any that an order of spins or orbitals brings, so the crystal may be unstable against one.", "The hull is built from a list of measured and predicted phases of these elements, in the same method. Most of those were relaxed by a learned potential and then loosely by DFT, which in a few left the potential's cell as it was.", "In our tests the cohesive energies of 22 transition metals missed by 0.4 eV per atom on average, and a compound carries its elements' errors in proportion.", "The states at the Fermi level are averaged over about 0.1 eV.", "A label such as Ni1 counts that element's sites, in the structure's order.", "The formation energy is relative to ferromagnetic fcc Ni and hcp Zn.", "Our list of phases has no other structure of this formula, so none was compared.", "r²SCAN can give a metal moments that are too large, or that the real one lacks, and can choose the wrong order."], "structure": {"cell": {"a": 6.684, "b": 7.344, "c": 3.678}, "sites": [["Ni", "2a", 0, 0, 0], ["Ni", "4e", 0.25, 0.25, 0], ["Ni", "4h", 0.2532, 0, 0.5], ["Zn", "2b", 0.5, 0, 0], ["Zn", "4j", 0, 0.2401, 0.5]], "relaxed_in": "r²SCAN", "before_relaxation": {"source": "a calculated one from the Alexandria database", "space_group": "Cmmm", "cell": {"a": 6.786, "b": 7.438, "c": 3.729}, "sites": [["Ni", "2a", 0, 0, 0], ["Ni", "4e", 0.25, 0.25, 0], ["Ni", "4h", 0.2546, 0, 0.5], ["Zn", "2b", 0.5, 0, 0], ["Zn", "4j", 0, 0.2384, 0.5]]}}, "values": {"formation_energy_eV_per_atom": -0.163, "energy_above_hull_meV_per_atom": 28, "cohesive_energy_eV_per_atom": 3.62, "band_gap_eV": 0.0, "states_at_fermi_level_per_eV_per_atom": 0.66, "unenhanced_sommerfeld_coefficient_mJ_per_K2_per_mol_of_atoms": 1.55, "density_g_per_cm3": 9.01, "volume_Å3_per_atom": 11.28, "magnetic_order": "ferromagnetic", "kind_of_order_is_decided_in_this_method": true, "net_moment_μB_per_formula_unit": 1.09, "dimensions_of_bonding": 3, "is_polar": false, "nearest_neighbours_Å": {"Ni–Zn": 2.44, "Ni–Ni": 2.48}, "neighbours": {"Ni1": "8 Ni (4 at 2.48 and 4 at 2.50 Å) and 4 Zn at 2.55 Å [cuboctahedron]", "Ni2": "6 Ni (2 at 2.48 and 4 at 2.60 Å) and 6 Zn (2 at 2.48 and 4 at 2.49 Å) [cuboctahedron]", "Ni3": "6 Zn (2 at 2.44, 2 at 2.47 and 2 at 2.52 Å) and 6 Ni (2 at 2.50 and 4 at 2.60 Å) [cuboctahedron]", "Zn1": "8 Ni (4 at 2.47 and 4 at 2.48 Å) and 4 Zn at 2.65 Å [cuboctahedron]", "Zn2": "10 Ni at 2.44 to 2.55 Å and 2 Zn at 2.65 Å [cuboctahedron]"}, "lowest_mixture_of_other_formulas": [{"formula": "NiZn", "space_group": "P4/mmm", "share_of_atoms": 0.75, "formation_energy_eV_per_atom": -0.254, "structure_is_from": "the Materials Project"}, {"formula": "Ni", "share_of_atoms": 0.25}], "energy_above_that_mixture_meV_per_atom": 28}, "notes_on_the_results": {"notes": ["The relaxed crystal is itself among the listed phases, one from Alexandria."]}, "run_times": {"relaxation_and_ground_state": ["The learned potential PET-OMat, first guess at the structure, which DFT may not use (8 atoms): 9 s on 4 vCPUs (Intel Xeon).", "r²SCAN single point, 17 runs: from 6 s (8 atoms, 360 k-points, light settings) to 4.2 min (16 atoms, 192 k-points, spin-polarised, light settings) on 4 vCPUs, summing to 14 min.", "r²SCAN single point, 5 runs (16 atoms, spin-polarised, light settings): from 11 s to 20 s (both of those: 180 k-points) on 16 vCPUs (AMD EPYC), summing to 72 s.", "r²SCAN relaxation (8 atoms, 448 k-points, spin-polarised, 6 steps): 1.9 min on 4 vCPUs (AMD EPYC 7R43).", "r²SCAN single point (16 atoms, 500 k-points, spin-polarised): 2.8 min on 4 vCPUs (Intel Xeon 6975P-C).", "r²SCAN single point with band energies (8 atoms, 1,000 k-points, bands at 382 k-points, spin-polarised): 51 s on 4 vCPUs (Intel Xeon).", "Together these used 97 vCPU-minutes."]}}